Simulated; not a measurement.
{"formula": "SrMgCu2Zn", "space_group": "Imm2", "property": "electric field gradients and quadrupole couplings", "method": {"name": "r²SCAN", "program": "dft", "known_error": "In our tests on 74 crystals, 83 quadrupole couplings of various elements lay typically 10% from the measured ones, and within 25% four times in five, though small ones can be far off."}, "notes": ["The gradients are for atoms at rest. Vzz is the tensor's principal value of largest size. A coupling is the size of eQVzz/h, for the isotope's tabulated quadrupole moment Q (Stone, IAEA, INDC(NDS)-0833, 2021). A site's number counts its element's sites in the structure's order."], "caution": "Some of these results are doubtful; see the notes after them.", "structure": {"cell": {"a": 4.053, "b": 4.272, "c": 11.619}, "sites": [["Sr", "2a", 0, 0, 0], ["Mg", "2b", 0, 0.5, 0.2418], ["Cu", "2a", 0, 0, 0.6012], ["Cu", "2b", 0, 0.5, 0.7396], ["Zn", "2a", 0, 0, 0.3828]], "relaxed_in": "r²SCAN", "starting_structure": "a calculated one from the Alexandria database"}, "values": {"sites": {"Sr": {"Vzz_1e21_V_per_m2": 1.74, "asymmetry": 0.43, "isotope": "87Sr", "quadrupole_coupling_size_MHz": 12.9, "highest_NQR_line_MHz": 2.11}, "Mg": {"Vzz_1e21_V_per_m2": -0.29, "asymmetry": 0.17, "isotope": "25Mg", "quadrupole_coupling_size_MHz": 1.4, "highest_NQR_line_MHz": 0.418}, "Cu1": {"Vzz_1e21_V_per_m2": -3.11, "asymmetry": 0.8, "Vzz_axis": "along c (towards a neighbouring Zn)", "isotope": "63Cu", "quadrupole_coupling_size_MHz": 16.5, "highest_NQR_line_MHz": 9.11}, "Cu2": {"Vzz_1e21_V_per_m2": 0.75, "asymmetry": 0.9, "Vzz_axis": "along a", "isotope": "63Cu", "quadrupole_coupling_size_MHz": 4.0, "highest_NQR_line_MHz": 2.26}, "Zn": {"Vzz_1e21_V_per_m2": -3.73, "asymmetry": 0.13, "isotope": "67Zn", "quadrupole_coupling_size_MHz": 11.0, "highest_NQR_line_MHz": 3.29}}}, "ground_state": {"method": "r²SCAN", "program": "dft", "energy_above_hull_meV_per_atom": 113, "magnetic_order": "none"}, "notes_on_the_results": {"notes": ["At Cu2, a coarser mesh of k-points changes the gradient by 11%.", "By Löwdin's projections, Cu1's d orbitals hold 9.82 electrons, and dxy + dx²−y² − (dxz + dyz)/2 − dz² is 0.00, with z along the axis of Vzz; Cu2's d orbitals hold 9.83 electrons, and dxy + dx²−y² − (dxz + dyz)/2 − dz² is 0.00, with z along the axis of Vzz. These counts move charge from anions to cations, so they compare only between sites with like neighbours, and to about 0.03 electron. A positive imbalance makes Vzz more positive, but uneven p orbitals, which aren't counted, often outweigh it.", "At Sr, Mg and Zn, a coarser mesh of k-points may change the gradient by up to a quarter, or by 0.04 × 10²¹ V/m² where it is small.", "Where the asymmetry is near 1, Vzz's sign and axis say little."]}, "run_times": {"this_property": ["r²SCAN single point with electric field gradients (5 atoms, 3,840 k-points): 41 s on 16 vCPUs (Intel Xeon).", "r²SCAN single point with electric field gradients (5 atoms, 1,920 k-points): 38 s on 4 vCPUs (AMD EPYC).", "r²SCAN single point (5 atoms, 864 k-points): 60 s on 4 vCPUs (Intel Xeon).", "Together these used 17 vCPU-minutes."]}}